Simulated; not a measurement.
{"formula": "GeP7", "space_group": "P2_1/c", "property": "refractive index and optical absorption", "method": {"name": "r²SCAN by independent particles, moved to HSE06's gap, without excitons, local fields, phonons or spin–orbit coupling", "program": "dft", "known_error": "In our tests on 54 crystals with direct gaps over 1.2 eV, it missed the refractive index measured below the gap by 3% on average, while Abbe numbers were about a quarter too high, and absorption near the edge was often only half the measured."}, "notes": ["The onsets share the error of HSE06's gap. In our tests on 150 semiconductors to which it gave 1 to 4 eV, HSE06 missed the measured gap by 0.3 eV on average, and was up to about 1 eV too narrow in ionic ones.", "Coordinates of k are in the reciprocal axes of the conventional cell."], "structure": {"cell": {"a": 9.705, "b": 6.571, "c": 12.711, "beta": 121.2}, "sites": [["Ge", "4e", 0.151, 0.0618, 0.3932], ["P", "4e", 0.0437, 0.0733, 0.8192], ["P", "4e", 0.0539, 0.0949, 0.0839], ["P", "4e", 0.2722, 0.597, 0.4083], ["P", "4e", 0.2871, 0.564, 0.6868], ["P", "4e", 0.3618, 0.0652, 0.803], ["P", "4e", 0.3832, 0.1098, 0.3606], ["P", "4e", 0.3968, 0.0801, 0.0886]], "relaxed_in": "r²SCAN", "starting_structure": "a guess, made by putting other elements into another crystal's structure, and relaxing or resizing it with learned potentials"}, "values": {"refractive_index_at_long_wavelengths": 3.39, "electronic_permittivity": 11.5, "refractive_index_at_589_nm": 4.1, "refractive_index_at_589_nm_by_polarisation": {"at 13° from a": 3.94, "at 19° from c": 4.13, "along b": 4.24}, "birefringence_at_long_wavelengths": 0.095, "birefringence_at_589_nm": 0.295, "abbe_number": null, "onset_of_direct_absorption_at_1_per_μm_eV": 1.67, "onset_above_band_gap_eV": 0.55, "onset_of_direct_absorption_at_10_per_μm_eV": 2.04, "direct_absorption_at_589_nm_per_μm": 12, "efficiency_of_an_ideal_solar_cell_0.5_μm_thick_by_direct_absorption_percent": 18.9}, "ground_state": {"method": "r²SCAN", "program": "dft", "energy_above_hull_meV_per_atom": 64, "magnetic_order": "none"}, "notes_on_the_results": {"notes": ["Every transition is moved up by 0.37 eV, which makes the least direct gap 1.47 eV, as in HSE06. The band gap in HSE06 is 1.12 eV, and without phonons nothing is absorbed between the two.", "The transition across r²SCAN's least direct gap, at a point near k = (0.15, 0, 0.05), is weak: its Kane energy 2|p|²/m is 0.17 eV, as a mean over polarisations. The first transition at that point whose mean Kane energy is 1 eV or more lies 0.61 eV higher.", "Some polarisation reaches 1 per μm at 1.58 eV, and at 1.87 eV all of them do, a spread of 0.29 eV. The first polarisation lies at 41° from c and the last at 17° from a, 83° apart.", "Up to 8 eV, the mean ε₂, smoothed, has a peak of 15 at 4.7 eV.", "Light of 589 nm lies above the direct gap, so the index there is the real part of a complex one, which we haven't tested and which can change fast with the wavelength. The mean index doesn't rise from 656 nm to 486, where it is 4.18 and 4.14, so it has no Abbe number.", "Sunlight (AM1.5G) offers 43.7 mA/cm² above the band gap of 1.12 eV, of which a film 500 nm thick on a mirror, with no reflection at its front, absorbs 25.1 by direct transitions. With only the radiative loss of a perfect absorber with that gap, a film's efficiency would be 18.9%. With so indirect a gap a real film also absorbs with a phonon's help, as silicon does, and could be far more efficient.", "The remaining notes are on the crystal's structure and ground state.", "At its size, the gap in r²SCAN is typically 20 to 40% too narrow, by our tests, and can be under half the real one."]}, "run_times": {"this_property": ["HSE06 single point with band energies (32 atoms, 18 k-points, bands at 8 k-points): 49 s on 32 vCPUs (AMD EPYC).", "r²SCAN single point with independent-particle optics, 2 runs (32 atoms, 48 k-points): 35 s (1 k-point for the optics, 46 empty bands) and 11 min (130 empty bands) on 16 vCPUs (AMD EPYC).", "Together these used 3.6 vCPU-hours."]}}